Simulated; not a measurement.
{"formula": "Ca2Cu4GaSi3", "space_group": "P-4m2", "property": "electric field gradients and quadrupole couplings", "method": {"name": "r²SCAN", "program": "dft", "known_error": "In our tests on 74 crystals, 83 quadrupole couplings of various elements lay typically 10% from the measured ones, and within 25% four times in five, though small ones can be far off."}, "caution": "Some of these results are doubtful; see the notes after them.", "structure": {"cell": {"a": 4.016, "c": 10.077}, "sites": [["Ca", "2g", 0, 0.5, 0.244], ["Cu", "1a", 0, 0, 0], ["Cu", "1b", 0.5, 0.5, 0], ["Cu", "2g", 0, 0.5, 0.6378], ["Ga", "1c", 0.5, 0.5, 0.5], ["Si", "1d", 0, 0, 0.5], ["Si", "2g", 0, 0.5, 0.872]], "relaxed_in": "r²SCAN", "starting_structure": "a calculated one from the Alexandria database"}, "values": {"sites": null}, "ground_state": {"method": "r²SCAN", "program": "dft", "energy_above_hull_meV_per_atom": 30, "magnetic_order": "none"}, "notes_on_the_results": {"notes": ["The gradients are for atoms at rest. Vzz is the tensor's principal value of largest size, in 10²¹ V/m², and η its asymmetry. C_Q is the size of eQVzz/h, for ⁶³Cu, which has spin 3/2 and Q = −220 mb (Stone, IAEA, INDC(NDS)-0833, 2021). A site's number counts its element's sites in the structure's order. None is given as a value, since a gradient at Cu didn't settle.", "The gradient at Cu1 didn't settle, since its Vzz of about −0.09 changes by 0.07 on a coarser mesh of k-points.", "The gradient at Cu2 didn't settle, since its Vzz of about +0.14 changes by 0.07 on a coarser mesh of k-points.", "At Cu3, Vzz = −1.78 along c (towards a neighbouring Si) and η = 0.79, so ⁶³Cu has C_Q = 9.46 MHz and its NQR line at 5.20 MHz. A coarser mesh of k-points changes it by 8%.", "By Löwdin's projections, Cu3's d orbitals hold 9.68 electrons, and dxy + dx²−y² − (dxz + dyz)/2 − dz² is 0.00, with z along the axis of Vzz. These counts move charge from anions to cations, so they compare only between sites with like neighbours, and to about 0.03 electron. A positive imbalance makes Vzz more positive, but uneven p orbitals, which aren't counted, often outweigh it.", "Vzz at other sites: Ca +1.26, Ga −5.66, Si1 −2.80, Si2 +0.23. Vzz at Si2 is unsure, since it changes much with the k-points.", "At another element's site that isn't called unsure, a coarser mesh of k-points may change the gradient by up to a quarter, or by 0.04 × 10²¹ V/m² where it is small."]}, "run_times": {"this_property": ["r²SCAN single point with electric field gradients (10 atoms, 2,400 k-points): 33 s on 16 vCPUs (Intel Xeon).", "r²SCAN single point with electric field gradients (10 atoms, 1,152 k-points): 2.0 min on 4 vCPUs (Intel Xeon).", "r²SCAN single point (10 atoms, 576 k-points): 66 s on 4 vCPUs (Intel Xeon).", "Together these used 21 vCPU-minutes."]}}